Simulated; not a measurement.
{"formula": "K2BaOsO5", "space_group": "Immm", "property": "electric field gradients and quadrupole couplings", "method": {"name": "r²SCAN", "program": "dft", "known_error": "These runs use the DFT code's usual PAW data, as the ground state did."}, "notes": ["The gradients are for atoms at rest. Vzz is the tensor's principal value of largest size. A coupling is the size of eQVzz/h, for the isotope's tabulated quadrupole moment Q (Stone, IAEA, INDC(NDS)-0833, 2021). A site's number counts its element's sites in the structure's order.", "Spin–orbit coupling is left out, which can move the gradients at and beside Os. In our tests it moved some heavy elements' by next to nothing, and Bi's in Bi₂Se₃ by over half.", "We haven't compared a gradient at Os with measurement, so the known error doesn't cover it.", "The gradients are those of the magnetic state, whose order, uneven filling of the orbitals or slight distortion can give a site a gradient or an asymmetry that the structure's symmetry forbids. Where it makes a site's atoms differ, the largest is given. An NQR line leaves out the hyperfine field of that order, which would split it.", "The gradient at Os depends on how its open d shell is filled, which spin–orbit coupling, left out here, can change. In our tests on four salts of Fe with nearly degenerate d orbitals, the splittings were mostly 1.6 to 3 times too large.", "The remaining notes are on the crystal's structure and ground state.", "The magnetic orders were compared without spin–orbit coupling, which is strong on Os, and can change which is lowest.", "r²SCAN can choose the wrong magnetic order, or give one to a crystal that really has none."], "caution": "The crystal's structure or ground state is in some doubt; see the notes after the results.", "structure": {"cell": {"a": 3.883, "b": 5.896, "c": 12.534}, "sites": [["K", "4i", 0, 0, 0.2812], ["Ba", "2b", 0, 0.5, 0.5], ["Os", "2d", 0.5, 0, 0.5], ["O", "2c", 0.5, 0.5, 0], ["O", "8l", 0, 0.2688, 0.1069]], "relaxed_in": "r²SCAN", "starting_structure": "a calculated one from the Alexandria database"}, "values": {"sites": {"K": {"Vzz_1e21_V_per_m2": -2.93, "asymmetry": 0.26, "isotope": "39K", "quadrupole_coupling_size_MHz": 4.27, "highest_NQR_line_MHz": 2.16}, "Ba": {"Vzz_1e21_V_per_m2": 14.0, "asymmetry": 0.11, "isotope": "137Ba", "quadrupole_coupling_size_MHz": 79.8, "highest_NQR_line_MHz": 40.0}, "Os": {"Vzz_1e21_V_per_m2": -1.58, "asymmetry": 0.59, "Vzz_axis": "along b", "isotope": "189Os", "quadrupole_coupling_size_MHz": 32.8, "highest_NQR_line_MHz": 17.3}, "O1": {"Vzz_1e21_V_per_m2": 11.1, "asymmetry": 0.11, "isotope": "17O", "quadrupole_coupling_size_MHz": 6.85, "highest_NQR_line_MHz": 2.05}, "O2": {"Vzz_1e21_V_per_m2": -4.49, "asymmetry": 0.72, "isotope": "17O", "quadrupole_coupling_size_MHz": 2.78, "highest_NQR_line_MHz": 0.769}}}, "ground_state": {"method": "r²SCAN", "program": "dft", "energy_above_hull_meV_per_atom": 0, "magnetic_order": "antiferromagnetic"}, "notes_on_the_results": {"notes": ["By Löwdin's projections in the DFT code, Os's d orbitals hold 5.64 electrons, and dxy + dx²−y² − (dxz + dyz)/2 − dz² is +0.17, with z along the axis of Vzz. These counts move charge from anions to cations, so they compare only between sites with like neighbours, and to about 0.03 electron. A positive imbalance makes Vzz more positive, but uneven p orbitals, which aren't counted, often outweigh it.", "The remaining notes are on the crystal's structure and ground state.", "Without a U, the gap in r²SCAN of a compound with moments on an open d shell can be several times too narrow."]}, "run_times": {"this_property": ["r²SCAN single point with electric field gradients (18 atoms, 135 k-points, spin-polarised): 1.8 min on 4 vCPUs (Intel Xeon).", "r²SCAN single point (18 atoms, 135 k-points, spin-polarised): 15 s on 16 vCPUs (Intel Xeon).", "Together these used 11 vCPU-minutes."]}}